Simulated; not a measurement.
{"material": "amorphous Fe₂₉Co₂₈B₂₆P₁₇", "nominal_atomic_percent": {"B": 26.0, "Co": 28.0, "Fe": 29.0, "P": 17.0}, "how_its_cells_were_made": "The learned potential PET-OMat-S 1.0 cooled 4 melts of about 100 atoms (starting temperature 2300 to 2500 K) at 64 to 69 K/ps, with its pressure corrected to DFT's, to 45% of their starting temperature, and then to 300 K in a few ps. VASP, in r²SCAN at one k-point, with collinear spin from a ferromagnetic start, then relaxed each glass's atoms and volume at 0 K. So fast a quench leaves more disorder than a real glass has, and the composition may really crystallise or unmix.", "cell": "Number 2 of 4. One cell's values scatter about the glass's.", "atoms_in_the_cell": {"B": 27, "Co": 29, "Fe": 30, "P": 18}, "structure": {"method": "A learned potential's quench, relaxed in r²SCAN by VASP.", "cubic_cell_side_angstrom": 10.075, "positions_angstrom": {"B": [[4.58, 5.78, 4.47], [6.18, 6.03, 1.11], [7.11, 4.98, 7.78], [1.91, 1.72, 7.61], [6.04, 7.5, 2.19], [3.08, 0.67, 8.61], [2.89, 2.78, 6.41], [3.03, 4.47, 6.8], [9.33, 5.87, 0.72], [0.3, 9.61, 4.52], [6.06, 0.55, 6.22], [4.71, 6.92, 7.6], [0.95, 5.93, 0.52], [0.5, 6.86, 6.41], [1.41, 7.73, 7.67], [4.63, 5.31, 1.46], [9.75, 1.16, 4.98], [5.58, 4.48, 5.08], [2.01, 9.77, 9.78], [1.96, 6.96, 1.55], [4.3, 1.43, 9.78], [9.26, 2.4, 3.89], [1.09, 0.54, 5.88], [5.32, 8.52, 8.36], [7.76, 3.37, 3.82], [4.15, 7.47, 9.27], [6.55, 3.62, 2.38]], "Co": [[1.85, 9.21, 1.61], [2.83, 5.18, 0.64], [5.81, 2.86, 4.02], [9.4, 4.4, 4.4], [1.25, 9.9, 7.98], [1.41, 3.61, 7.67], [5.9, 5.5, 3.02], [4.26, 3.6, 2.36], [6.75, 6.91, 7.84], [5.04, 4.95, 7.01], [7.3, 9.35, 8.3], [2.3, 0.28, 4.09], [7.58, 5.55, 9.77], [5.84, 2.08, 1.04], [1.5, 8.57, 5.81], [8.97, 9.77, 6.08], [0.39, 5.98, 2.56], [5.13, 0.51, 8.01], [7.25, 3.84, 6.03], [10.07, 0.73, 2.94], [3.06, 5.92, 3.1], [0.03, 7.78, 0.75], [6.37, 6.33, 5.39], [1.32, 5.14, 5.84], [5.59, 9.43, 1.88], [0.24, 0.44, 0.3], [9.99, 1.73, 7.0], [0.35, 3.18, 2.51], [9.51, 7.71, 4.58]], "Fe": [[5.15, 2.49, 6.3], [8.29, 4.7, 2.13], [5.05, 5.58, 9.44], [9.46, 8.04, 7.72], [3.26, 0.72, 6.36], [7.13, 8.55, 3.91], [8.1, 9.47, 1.19], [3.54, 4.06, 4.92], [6.13, 3.35, 8.68], [7.5, 1.65, 7.32], [6.18, 7.81, 0.06], [0.14, 5.94, 8.58], [7.55, 1.4, 4.92], [8.0, 7.09, 1.97], [2.1, 7.69, 9.62], [3.43, 6.66, 5.86], [3.69, 2.66, 8.27], [8.72, 5.86, 6.47], [8.75, 3.74, 8.39], [8.02, 1.51, 9.73], [3.35, 8.59, 7.65], [8.11, 2.16, 2.19], [5.52, 8.63, 6.28], [3.95, 9.48, 10.03], [4.86, 7.72, 3.84], [1.31, 2.56, 5.05], [2.8, 5.9, 8.2], [4.02, 7.37, 1.33], [3.72, 1.16, 1.95], [5.1, 0.34, 4.37]], "P": [[3.65, 2.07, 4.03], [9.84, 2.56, 0.53], [6.15, 0.19, 9.97], [1.6, 1.51, 1.76], [9.69, 3.77, 6.41], [4.26, 3.45, 0.2], [3.61, 9.16, 2.74], [1.46, 6.79, 4.46], [7.43, 3.5, 0.45], [6.9, 0.57, 2.93], [8.32, 7.62, 9.57], [8.05, 6.02, 4.02], [9.74, 8.73, 2.62], [3.55, 8.85, 5.23], [1.65, 4.39, 3.68], [7.7, 8.0, 6.16], [9.26, 0.24, 8.38], [1.22, 4.16, 9.66]]}}, "density": {"method": "The volume that VASP's r²SCAN gave after the learned potential's quench.", "known_error": "Against 31 measured amorphous metals it was 3% high on average, and its root-mean-square error in a change was 9%.", "g_per_cm3": 6.87}}